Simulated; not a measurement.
{"formula": "MnPd4PtAs", "space_group": "P4/mmm", "property": "relaxed structure and formation energy", "method": {"name": "r²SCAN", "program": "our DFT code", "known_error": "On magnetic metals in our tests, it missed measured formation enthalpies by 0.08 eV per atom and volumes by 2% on average. Its competing phases and elements may have used any of our builds. Put on one zero, their energies agreed within 0.13 meV per atom in nine of ten, but about one magnetic run in fifty ended in another state."}, "notes": ["A learned potential took the relaxation's first steps, and DFT finished it. No distortion of lower symmetry was looked for, except any that an order of spins or orbitals brings, so the crystal may be unstable against one.", "The values with spin–orbit coupling rest on a further run, with no atom moved and the spins started along c. All the others leave it out. In our tests on six compounds, our DFT code and VASP differed by 0.01 eV per atom on average in the coupling's effect on the formation energy.", "The hull is built from a list of measured and predicted phases of these elements, in the same method. Most of those were relaxed by a learned potential and then loosely by DFT, which in a few left the potential's cell as it was.", "In our tests the cohesive energies of 22 transition metals missed by 0.4 eV per atom on average, and a compound carries its elements' errors in proportion.", "The states at the Fermi level are averaged over about 0.1 eV.", "Our list of phases has no other structure of this formula, so none was compared.", "r²SCAN can give a metal moments that are too large, or that the real one lacks, and can choose the wrong order."], "structure": {"cell": {"a": 3.953, "c": 6.989}, "sites": [["Mn", "1a", 0, 0, 0], ["Pd", "4i", 0, 0.5, 0.2824], ["Pt", "1c", 0.5, 0.5, 0], ["As", "1d", 0.5, 0.5, 0.5]], "relaxed_in": "r²SCAN", "before_relaxation": {"source": "a calculated one from the Open Quantum Materials Database", "space_group": "P4/mmm", "cell": {"a": 3.99, "c": 6.995}, "sites": [["Mn", "1a", 0, 0, 0], ["Pd", "4i", 0, 0.5, 0.2813], ["Pt", "1c", 0.5, 0.5, 0], ["As", "1d", 0.5, 0.5, 0.5]]}}, "values": {"formation_energy_eV_per_atom": -0.46, "energy_above_hull_meV_per_atom": 0, "cohesive_energy_eV_per_atom": 4.49, "band_gap_eV": 0.0, "states_at_fermi_level_per_eV_per_atom": 0.26, "unenhanced_sommerfeld_coefficient_mJ_per_K2_per_mol_of_atoms": 0.62, "density_g_per_cm3": 11.41, "volume_Å3_per_atom": 15.6, "magnetic_order": "ferromagnetic", "kind_of_order_is_decided_in_this_method": true, "net_moment_μB_per_formula_unit": 4.57, "formation_energy_with_spin_orbit_eV_per_atom": -0.448, "band_gap_with_spin_orbit_eV": 0.0, "states_at_fermi_level_with_spin_orbit_per_eV_per_atom": 0.28, "dimensions_of_bonding": 3, "is_polar": false, "nearest_neighbours_Å": {"Pd–As": 2.49, "Mn–Pd": 2.79, "Pd–Pt": 2.79}, "neighbours": {"Mn": "8 Pd at 2.79 Å and 4 Pt at 2.79 Å [cuboctahedron]", "Pd": "2 As at 2.49 Å (105° apart), 2 Mn at 2.79 Å, 2 Pt at 2.79 Å and 5 Pd (4 at 2.79 and 1 at 3.04 Å)", "Pt": "8 Pd at 2.79 Å and 4 Mn at 2.79 Å [cuboctahedron]", "As": "8 Pd at 2.49 Å [AsPd₈ cube]"}, "shortest_distances_of_other_pairs_Å": {"Mn–Mn": 3.95, "Pt–Pt": 3.95}, "lowest_mixture_of_other_formulas": [{"formula": "MnPd5As", "space_group": "P4/mmm", "share_of_atoms": 0.5, "formation_energy_eV_per_atom": -0.448, "structure_is_from": "OQMD"}, {"formula": "Pd3As", "space_group": "I-4", "share_of_atoms": 0.286, "formation_energy_eV_per_atom": -0.368, "structure_is_from": "the Materials Project"}, {"formula": "Mn3Pt5", "space_group": "Cmmm", "share_of_atoms": 0.143, "formation_energy_eV_per_atom": -0.642, "structure_is_by_analogy": true}, {"formula": "MnPt3", "space_group": "Pm-3m", "share_of_atoms": 0.071, "formation_energy_eV_per_atom": -0.515, "structure_is_from": "the Materials Project"}], "energy_above_that_mixture_meV_per_atom": -3}, "notes_on_the_results": {"notes": ["The formation energy is relative to antiferromagnetic δ-Mn (lower in r²SCAN than its usual form), fcc Pd (ferromagnetic in r²SCAN, unlike the real metal; the moments lower that metal by about 10 meV per Pd atom), fcc Pt and black As (not its usual form).", "The relaxed crystal is itself among the listed phases, one from OQMD.", "Its electrons could fill whole bands, but these overlap the next by at least 1.98 eV."]}, "run_times": {"relaxation_and_ground_state": ["The learned potential PET-OMat, first guess at the structure, which DFT may not use (7 atoms): 8 s on 4 vCPUs (AMD EPYC).", "Our DFT code, r²SCAN single point, 10 runs (spin-polarised): from 11 s (7 atoms, 96 k-points) to 31 s (7 atoms, 800 k-points) on 4 vCPUs (AMD EPYC), summing to 3.4 min.", "Our DFT code, r²SCAN single point, 5 runs (spin-polarised): from 13 s (14 atoms, 216 k-points, light settings) to 52 s (28 atoms, 200 k-points) on 16 vCPUs (AMD EPYC), summing to 2.0 min.", "Our DFT code, r²SCAN relaxation, 2 runs (spin-polarised): 13 s (7 atoms, 384 k-points, 5 steps) and 30 s (14 atoms, 400 k-points, 4 steps) on 16 vCPUs (AMD EPYC).", "Our DFT code, r²SCAN single point (28 atoms, 196 k-points, spin-polarised): 12 min on 32 vCPUs (Intel Xeon).", "Our DFT code, r²SCAN single point with band energies (7 atoms, 800 k-points, bands at 205 k-points, spin-polarised): 15 s on 16 vCPUs (AMD EPYC).", "Our DFT code, r²SCAN single point with density of states (7 atoms, 216 k-points, 1,728-point k-mesh for the density of states, spin-polarised): 6 s on 16 vCPUs (AMD EPYC).", "Our DFT code, r²SCAN+SOC single point with density of states (7 atoms, 216 k-points, 1,728-point k-mesh for the density of states): 31 s on 16 vCPUs (AMD EPYC).", "Together these used 7.5 vCPU-hours."]}}